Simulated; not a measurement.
{"formula": "Ba3AlO4", "space_group": "Pnma", "property": "magnetic ground state among collinear orders", "method": {"name": "r²SCAN", "program": "dft", "known_error": "On insulators without a U in our tests, it told rightly whether a magnet has a net moment or is an antiferromagnet in 124 of 135, missed measured ordered moments by 0.4 μB on average, and gave an order to 9 of 22 that really have none."}, "notes": ["The moments are spins alone, and a site's is that within a sphere whose radius is about 0.4 of its atom's shortest bond.", "A label such as Ba1 counts that element's sites, in the structure's order."], "caution": "Some of these results are doubtful; see the notes after them.", "structure": {"cell": {"a": 10.507, "b": 8.209, "c": 7.283}, "sites": [["Ba", "4c", 0.0367, 0.25, 0.0956], ["Ba", "8d", 0.1629, 0.0264, 0.604], ["Al", "4c", 0.3951, 0.25, 0.8113], ["O", "4c", 0.2311, 0.25, 0.8701], ["O", "4c", 0.4866, 0.25, 0.0173], ["O", "8d", 0.0721, 0.5664, 0.1962]], "relaxed_in": "r²SCAN", "starting_structure": "a calculated one from the Materials Project"}, "values": {"magnetic_order": "antiferromagnetic", "kind_of_order_is_decided_in_this_method": true, "net_moment_μB_per_formula_unit": 0.0, "site_moments_μB": {"Ba1": [0.01, -0.01]}, "list_of_orders": [{"order": "the ground state's order (spins opposed in all of the Ba1–Ba1 pairs at 5.71 Å)", "energy_meV_per_magnetic_atom": -42}, {"order": "spins opposed in all of the Ba2–Ba2 pairs at 3.77 Å and all of the bridged Ba2–Ba2 pairs at 5.78 Å", "energy_meV_per_magnetic_atom": -27}, {"order": "spins opposed in none of the Ba1–Ba1 pairs at 5.71 Å and all of the Ba1–Ba2 pairs at 5.96 Å", "energy_meV_per_magnetic_atom": -25}, {"order": "parallel spins", "energy_meV_per_magnetic_atom": 0}]}, "ground_state": {"method": "r²SCAN", "program": "dft", "energy_above_hull_meV_per_atom": 0}, "notes_on_the_results": {"notes": ["By their coarse meshes of k-points, the list's energies can be several meV off.", "Spins are parallel out to 4.40 Å, and opposed in all of the Ba1–Ba1 pairs at 5.71 Å and in all at 7.09 Å. Each spin is spread over several atoms or lies between them. The spin density's absolute value adds up to 0.78 μB per formula unit, and the moments within atomic spheres, without their signs, to 0.02. The state that counts as parallel spins has a net moment of 0.96 μB per formula unit.", "This is the lowest state found from 18 collinear starts. The list's distances and energies, per magnetic atom, are from rougher runs with fewer k-points, on the structure relaxed from parallel spins. With the full k-points, and relaxed only where that promised a gain, this state lies 44 meV per magnetic atom below parallel spins. Relaxing this order promised next to no gain, so its structure is the one to which the parallel start relaxed. Most of the moment lies outside the spheres of the atoms that count as magnetic, so these energies aren't couplings between those atoms' spins. The list leaves out the starts that lost their opposed spins, or that were compared only on other k-points, and some higher states. In the list, the state at 0 is a metal. The atoms that count as magnetic here are 1/3 of the Ba."]}}